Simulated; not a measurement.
{"material": "amorphous Ta₀.₇Si₀.₃O₂.₃₅ on GaN", "family": "amorphous insulators on GaN and silicon carbide", "design": {"channel": "GaN", "host": "Ta", "guest": "Si", "share": 0.3, "nitrogen": 0}, "what": "one cell of amorphous Ta₀.₇Si₀.₃O₂.₃₅", "formula": "Ta22O73Si9", "method": "Quenched from the melt with the learned potential PET-MAD, which also gave the vibrations, and relaxed with its cell in r²SCAN (our DFT code). The gap with vibrations is from one snapshot, so its difference from the gap at rest is noisy. A gap is at Γ. It passes over one filled level for every 20 anions, and up to as many empty ones that are spread over fewer than ten atoms. The optical permittivity is from r²SCAN in VASP.", "check_against_measurements": {"summary": "Barriers for holes were compared with 18 photoemission values from three groups, mostly of simple oxides on GaN. A change of insulator within one group's values was 0.63 eV off, against 1.03 eV for predicting no change, but among the metal oxides alone it was hardly better than predicting no change. Barriers for electrons failed the same check (1.6 eV off, no better than no change), and oxynitrides, the interface's own dipole and the other properties are unchecked.", "properties": {"barrier for holes": {"bar": "missed, with an error in a change of 0.63 eV, where 0.5 was allowed and predicting no change gives 1.03", "least_change_taken_as_resolved": "0.65 eV"}}, "failed": {"barrier for electrons": "an error in a change of 1.63 eV, against a bar of 0.50 and 1.60 for predicting no change"}}, "known_limit": "Against 12 measured cases on GaN and SiC, ten of this method's conduction edges were within about 0.8 eV, as often high as low. MgO's was about 3 eV too low, and that of an oxide of Al and Ti 1.5 eV too high. So a change in the barrier for electrons between insulators was no better than predicting none.", "caveats": ["By our own rule, a cell is partly crystallised if its cations' strongest Bragg peak is over half a perfect crystal's. Glassy ones have 0.15 to 0.4 of it, and some lie between.", "The hybrid's gaps of these glasses can miss those of real films by about 2 eV either way. Silica's is 9.9 eV against a measured 8.9 (Afanas'ev and Stesmans, 2000), and MgO's barriers on GaN are 2.3 eV for holes and 0.1 for electrons, against a measured 1.2 and 2.8 (Supardan and colleagues, 2019)."], "quench_ps": 13.8, "partly_crystallised": false, "density_g_cm3": 5.512, "optical_permittivity_zz": 3.199, "gap_ev": {"r2scan": 4.107, "hse06": 5.238, "dielectric_dependent_pbe0": 6.619, "dielectric_dependent_pbe0_with_vibrations": 6.373}, "cations": {"Si": {"anions_around": 4.0, "median_bond_angstrom": 1.623}, "Ta": {"anions_around": 5.5, "median_bond_angstrom": 1.937}}, "largest_force_left_ev_angstrom": 0.03, "structure_from_learned_potential": {"lattice_angstrom": [[11.838, 0.0, 0.0], [0.0, 11.838, 0.0], [0.0, 0.0, 11.838]], "sites_fractional": [["Si", 0.3398, 0.732, 0.8431], ["Si", 0.9177, 0.1937, 0.336], ["O", 0.0212, 0.5575, 0.4327], ["O", 0.7956, 0.4618, 0.815], ["O", 0.8178, 0.2582, 0.888], ["O", 0.6672, 0.3215, 0.3088], ["O", 0.054, 0.1773, 0.7415], ["Ta", 0.7899, 0.4016, 0.2169], ["O", 0.9489, 0.6275, 0.7538], ["O", 0.834, 0.8428, 0.7938], ["Si", 0.265, 0.4466, 0.1601], ["O", 0.6781, 0.7666, 0.4286], ["O", 0.3845, 0.8603, 0.8675], ["O", 0.9515, 0.8984, 0.1853], ["Si", 0.8193, 0.1214, 0.8863], ["Ta", 0.0661, 0.8667, 0.0917], ["O", 0.7089, 0.5379, 0.2596], ["O", 0.5273, 0.6709, 0.2692], ["O", 0.9303, 0.7408, 0.3421], ["O", 0.5566, 0.9485, 0.4193], ["O", 0.7755, 0.9441, 0.3469], ["Ta", 0.0066, 0.474, 0.04], ["Ta", 0.4174, 0.9602, 0.4984], ["O", 0.8604, 0.249, 0.2237], ["Ta", 0.6006, 0.7075, 0.5614], ["O", 0.6558, 0.86, 0.6293], ["O", 0.3958, 0.3379, 0.5221], ["Ta", 0.6025, 0.6578, 0.8896], ["O", 0.2603, 0.713, 0.9555], ["O", 0.5995, 0.2744, 0.9007], ["O", 0.5865, 0.6952, 0.0493], ["O", 0.5644, 0.0158, 0.8398], ["O", 0.8471, 0.4116, 0.3772], ["O", 0.927, 0.8605, 0.5141], ["Ta", 0.5653, 0.1367, 0.9625], ["O", 0.4595, 0.2379, 0.3276], ["Ta", 0.0529, 0.4288, 0.3526], ["Ta", 0.2767, 0.4233, 0.5765], ["O", 0.6237, 0.6448, 0.7074], ["O", 0.8283, 0.1955, 0.4456], ["O", 0.1134, 0.7129, 0.1232], ["O", 0.7707, 0.6646, 0.9206], ["Ta", 0.1083, 0.0887, 0.8888], ["Ta", 0.9348, 0.9115, 0.3579], ["O", 0.158, 0.3931, 0.49], ["O", 0.024, 0.2734, 0.3694], ["O", 0.2576, 0.747, 0.3893], ["Ta", 0.0887, 0.3205, 0.7841], ["O", 0.1337, 0.9992, 0.0206], ["O", 0.4059, 0.1196, 0.4991], ["O", 0.278, 0.8915, 0.5625], ["O", 0.2209, 0.8663, 0.1915], ["O", 0.1574, 0.2323, 0.9179], ["Ta", 0.865, 0.4989, 0.6816], ["O", 0.3685, 0.3593, 0.1395], ["Ta", 0.9552, 0.7021, 0.4921], ["Ta", 0.7201, 0.3816, 0.9406], ["O", 0.4152, 0.7957, 0.131], ["O", 0.7213, 0.0869, 0.98], ["O", 0.6144, 0.4975, 0.918], ["Ta", 0.694, 0.9203, 0.7662], ["O", 0.9818, 0.6113, 0.9843], ["O", 0.2277, 0.0262, 0.7989], ["Ta", 0.2758, 0.7183, 0.1128], ["O", 0.5295, 0.1779, 0.1119], ["O", 0.9935, 0.406, 0.6788], ["O", 0.4561, 0.7689, 0.5453], ["O", 0.6569, 0.3636, 0.1069], ["O", 0.6222, 0.8158, 0.8608], ["Si", 0.4666, 0.2343, 0.4636], ["Ta", 0.259, 0.7358, 0.5581], ["Ta", 0.3905, 0.0042, 0.8079], ["O", 0.8389, 0.6203, 0.5675], ["O", 0.962, 0.069, 0.3313], ["O", 0.4069, 0.1231, 0.9157], ["O", 0.1014, 0.9054, 0.3698], ["O", 0.0116, 0.3924, 0.9048], ["O", 0.2763, 0.7224, 0.7251], ["O", 0.9987, 0.8268, 0.9551], ["O", 0.4437, 0.6467, 0.8569], ["O", 0.1649, 0.4491, 0.0654], ["O", 0.5944, 0.2521, 0.5078], ["Ta", 0.9042, 0.7214, 0.8717], ["Si", 0.2257, 0.8701, 0.3325], ["Si", 0.6568, 0.8786, 0.3522], ["O", 0.3118, 0.572, 0.5563], ["O", 0.8411, 0.4287, 0.0522], ["O", 0.9471, 0.0777, 0.9126], ["O", 0.9737, 0.4585, 0.2072], ["O", 0.5911, 0.5705, 0.4618], ["O", 0.1029, 0.7163, 0.5637], ["O", 0.3299, 0.9534, 0.3626], ["Ta", 0.7352, 0.3194, 0.4614], ["Si", 0.5873, 0.5622, 0.3231], ["O", 0.2283, 0.3784, 0.7239], ["O", 0.4426, 0.9921, 0.6617], ["Si", 0.5433, 0.7557, 0.1639], ["O", 0.7749, 0.0637, 0.7695], ["Ta", 0.5149, 0.3184, 0.2031], ["O", 0.3165, 0.5751, 0.1603], ["O", 0.1951, 0.4324, 0.2774], ["O", 0.5054, 0.4598, 0.2818], ["O", 0.6182, 0.8563, 0.2201], ["O", 0.7673, 0.4019, 0.594]]}, "structure_after_r2scan": {"lattice_angstrom": [[11.543, 0.18, -0.003], [0.18, 12.376, 0.018], [-0.003, 0.018, 11.393]], "sites_fractional": [["Si", 0.3375, 0.7317, 0.8423], ["Si", 0.9231, 0.191, 0.3517], ["O", 0.0172, 0.5547, 0.4355], ["O", 0.8005, 0.4678, 0.8315], ["O", 0.7961, 0.2606, 0.8468], ["O", 0.666, 0.3238, 0.3222], ["O", 0.0597, 0.1982, 0.7104], ["Ta", 0.7936, 0.3894, 0.2173], ["O", 0.9406, 0.6439, 0.7436], ["O", 0.8244, 0.8496, 0.8144], ["Si", 0.2589, 0.4482, 0.1654], ["O", 0.6786, 0.7591, 0.4173], ["O", 0.366, 0.8583, 0.8655], ["O", 0.9559, 0.9191, 0.1779], ["Si", 0.8052, 0.1285, 0.86], ["Ta", 0.075, 0.8869, 0.0825], ["O", 0.7142, 0.525, 0.2509], ["O", 0.5299, 0.6627, 0.275], ["O", 0.9417, 0.749, 0.3328], ["O", 0.5561, 0.9408, 0.4212], ["O", 0.773, 0.9374, 0.3412], ["Ta", 0.0006, 0.4714, 0.0359], ["Ta", 0.4197, 0.9797, 0.5], ["O", 0.8588, 0.2409, 0.2345], ["Ta", 0.6277, 0.69, 0.5591], ["O", 0.6666, 0.8367, 0.6273], ["O", 0.3981, 0.341, 0.5478], ["Ta", 0.61, 0.6487, 0.892], ["O", 0.2605, 0.703, 0.9594], ["O", 0.5793, 0.2717, 0.9062], ["O", 0.5875, 0.6797, 0.0539], ["O", 0.562, 0.9952, 0.8787], ["O", 0.8567, 0.4031, 0.3871], ["O", 0.9289, 0.8558, 0.5166], ["Ta", 0.5583, 0.1378, 0.9735], ["O", 0.4549, 0.2479, 0.3456], ["Ta", 0.0416, 0.4199, 0.366], ["Ta", 0.2738, 0.4336, 0.5823], ["O", 0.6732, 0.6175, 0.7118], ["O", 0.8377, 0.2044, 0.4699], ["O", 0.1102, 0.7332, 0.1354], ["O", 0.7744, 0.6711, 0.9334], ["Ta", 0.1065, 0.104, 0.8586], ["Ta", 0.9387, 0.914, 0.3607], ["O", 0.15, 0.3868, 0.5052], ["O", 0.0344, 0.2648, 0.3721], ["O", 0.2845, 0.7672, 0.3697], ["Ta", 0.0772, 0.336, 0.7655], ["O", 0.1258, 0.0116, 0.996], ["O", 0.4027, 0.1306, 0.5225], ["O", 0.3122, 0.883, 0.5651], ["O", 0.2269, 0.8845, 0.1771], ["O", 0.1519, 0.2356, 0.9036], ["Ta", 0.8352, 0.5231, 0.6871], ["O", 0.3648, 0.3614, 0.1424], ["Ta", 0.9614, 0.7023, 0.4847], ["Ta", 0.7075, 0.373, 0.9352], ["O", 0.4117, 0.7873, 0.1324], ["O", 0.7242, 0.1069, 0.9766], ["O", 0.6037, 0.4898, 0.913], ["Ta", 0.6804, 0.9114, 0.7667], ["O", 0.9849, 0.6083, 0.9846], ["O", 0.2368, 0.0378, 0.7749], ["Ta", 0.2701, 0.7128, 0.1233], ["O", 0.5264, 0.1768, 0.1286], ["O", 0.9753, 0.4288, 0.6758], ["O", 0.4703, 0.7176, 0.5624], ["O", 0.6534, 0.353, 0.1093], ["O", 0.6081, 0.7979, 0.848], ["Si", 0.4663, 0.2396, 0.4861], ["Ta", 0.2831, 0.7306, 0.5474], ["Ta", 0.3956, 0.9974, 0.8118], ["O", 0.826, 0.6353, 0.5509], ["O", 0.9568, 0.0666, 0.3523], ["O", 0.4014, 0.1199, 0.9135], ["O", 0.108, 0.9084, 0.3697], ["O", 0.0032, 0.3868, 0.9024], ["O", 0.2725, 0.7189, 0.7189], ["O", 0.0158, 0.8226, 0.9466], ["O", 0.4491, 0.6513, 0.8466], ["O", 0.162, 0.4491, 0.062], ["O", 0.5988, 0.2472, 0.5288], ["Ta", 0.9091, 0.7253, 0.8765], ["Si", 0.2362, 0.886, 0.3227], ["Si", 0.6568, 0.871, 0.3476], ["O", 0.3057, 0.5707, 0.5336], ["O", 0.8361, 0.4131, 0.0481], ["O", 0.9405, 0.0919, 0.8756], ["O", 0.9665, 0.4477, 0.2071], ["O", 0.6118, 0.5573, 0.4609], ["O", 0.1205, 0.7198, 0.5399], ["O", 0.326, 0.9781, 0.3618], ["Ta", 0.7347, 0.3209, 0.4773], ["Si", 0.5923, 0.5525, 0.32], ["O", 0.2219, 0.4056, 0.736], ["O", 0.4785, 0.9852, 0.67], ["Si", 0.5407, 0.7451, 0.1669], ["O", 0.7478, 0.0565, 0.7561], ["Ta", 0.5114, 0.3186, 0.2118], ["O", 0.3065, 0.5713, 0.1701], ["O", 0.1867, 0.4288, 0.2847], ["O", 0.5034, 0.4597, 0.2816], ["O", 0.6133, 0.8464, 0.2141], ["O", 0.752, 0.4158, 0.6033]]}, "run_times": ["r²SCAN and HSE06 on the channel's crystal in our DFT code (4 atoms): 11 s on 16 vCPUs (Intel Xeon).", "melt, quench and vibrations of the glass with PET-MAD, 6 runs (104 atoms): 1,249 to 1,874 s each on 4 vCPUs (AMD EPYC, Intel Xeon).", "r²SCAN relaxation of the glass in our DFT code, 6 runs (104 atoms): 142 to 403 s each on 16 vCPUs (AMD EPYC, Intel Xeon).", "levels of the glass in our DFT code, once with HSE06 and twice with dielectric-dependent PBE0, 6 runs (104 atoms): 232 to 567 s each on 16 vCPUs (AMD EPYC, Intel Xeon).", "melt and quench of the insulator on the channel with PET-MAD, 10 runs (284 atoms): 684 to 1,584 s each on 16 vCPUs (AMD EPYC, Intel Xeon).", "r²SCAN relaxation of the stack in our DFT code, 10 runs (374 atoms): 424 to 780 s each on 16 vCPUs (AMD EPYC)."]}